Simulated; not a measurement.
{"title": "Selective deposition: a molecule's loss from a full layer of EtOH [ethanol] on amorphous Ta₂O₅ with 4.7 OH per nm², by H₂ [hydrogen]", "notation": "A star marks what is bound to the surface. Where an atom or a bond is called the face's, it may be the layer's.", "scope": "Only a few sorts of loss were searched, and “the by-product” is whatever leaves the layer. No other isomer of what leaves was searched.", "series": [{"series": "Selective deposition: a molecule's loss from a layer of EtOH [ethanol] on each surface, by H₂ [hydrogen]", "what_changes": "the surface"}, {"series": "Selective deposition: a molecule's loss from a layer of each inhibitor on amorphous Ta₂O₅ with 4.7 OH per nm², by H₂ [hydrogen]", "what_changes": "the inhibitor"}, {"series": "Selective deposition: a molecule's loss from a layer of EtOH [ethanol] on amorphous Ta₂O₅ with 4.7 OH per nm², by each co-reactant", "what_changes": "the co-reactant"}], "method": {"slab": "The slab was cut from a glass that the learned potential PET-MAD-S 1.6 quenched from the melt, and that r²SCAN+rVV10 relaxed to zero stress. Its lower part is held, and carries three split water molecules. That potential placed the water, and annealed the slab, and r²SCAN+rVV10 then chose among several forms. It carries a layer of C₂H₅O from EtOH, held by O–Ta bonds, in place of some of the face's OH (EtOH + OH* → C₂H₅O* + H₂O), with 6 in the cell, or 4.7 per nm². Learned potentials proposed that packing, and it's full by our own criterion. For each sort of loss up to three molecules were tried, from the half that the potential finds better held (or the nearest pairs, for a disulfide), and the easiest is given. A weaker one may go sooner, and the last ones later. For this record DFT relaxed all but the 49 held atoms of the slab's 138 (Ta₂₄C₁₂H₃₆O₆₆), in a periodic cell of 11.13 by 11.42 Å at 92° (1.27 nm²) that is 30 Å high.", "dft": "Plane-wave PAW DFT, with a cutoff of 540 eV (around which the plane waves fade out), the Γ point alone, Gaussian smearing of 0.01 eV and a dipole correction. Each gas is one molecule in a box, at the same cutoff. Structures were converged on r²SCAN+rVV10's own forces, to 0.03 eV/Å unless a doubt says otherwise, by our optimiser, in which a learned potential only chooses the next point. Each energy is then a single point with a search for lower electronic states, magnetic ones included. The values in HSE06-D3(BJ), optB88-vdW, rev-vdW-DF2 and ωB97M-V are such single points on r²SCAN+rVV10's structures, and not those methods' own minima or saddles.", "search_for_poses": "The bound state is the lowest unreacted one that the searches for reactions met, so only places near the reacting sites were tried.", "search_for_reactions": "The sorts of reaction were chosen by rule, from the molecule's groups and the face's sites. Each was searched with the potential PET-MAD (PET-MAD-S 1.6, learned from r²SCAN without spin), with D3(BJ) added, from many docked starts at a few sites of each kind, by climbing from half-made bonds and by driving them. DFT followed the likeliest paths of the likeliest sorts, going by their tops and by how firmly their products are held. A product is its own path's, and a lower one may lie at another site. A saddle has a negative curvature in DFT, and was followed down on both sides. No barrier was searched for between the gas, the bound state and a path's own start. A lower path, or another reaction altogether, may exist.", "warnings": "The optimiser's points go through the program's interface for dynamics, which can warn of a trajectory's energy whenever the search jumps to an unrelated structure. A real change of electronic state at a given structure shows against its single point, and is then listed as a doubt.", "states": "All of these are r²SCAN+rVV10's, unless a key names another method. An atom's number is its place in the cell, and a bonded neighbour is any atom within about 1.3 times the sum of the covalent radii, which at a saddle can be a mere contact. Energies count from the surface before the step, with any arriving gas far away. An imaginary wavenumber is from DFT's curvature along a direction that the optimiser's model gave, so its size is a lower limit. A slab's gap and edges are those of the whole thin slab at its k-points, surface states and underside included, so they aren't the material's own. Where a molecule has no bound empty level, its LUMO is a state of its box. The dipole is the whole cell's, and is positive where its positive end is on top. Positions are those of the molecule and the atoms that hold it, with the vacuum along +z."}, "known_errors": ["This method's transition states missed our check against measurements: r²SCAN+rVV10 put 18 of 19, mostly of small molecules on silicon and metals, lower against the gas than experiments do, and was off by 0.38 eV on average (76% of their mean size, or 3.7 decades in a rate at 250 °C), and rev-vdW-DF2 by 0.30 eV (59%). A second check judged r²SCAN+rVV10's mean errors by pass marks that we fixed beforehand. Its measurements are mostly of small molecules, and its desorptions mostly of weakly bound ones, near 200 K. The 55 free-energy barriers to desorption from metals were 22% off, mostly too high, which passes, but is no better than guessing one value for all (rev-vdW-DF2 was 30% off, mostly too low, and misses). Without Au and Ag r²SCAN+rVV10's error is 32%, which would miss. The 31 on bare oxides and graphite were 18% off, which passes (rev-vdW-DF2 was 29% off, and misses). The 20 prefactors of desorption were 1.5 decades off, mostly too high, which only just passes, but is no better than guessing one value for all. The 16 free-energy barriers to a first reaction on metals were 26% off, mostly too low, which misses (rev-vdW-DF2 was 26% off, mostly too low, and misses). The 14 free-energy barriers to a layer's decomposition on metals were 51% off, mostly too high, which misses, and is no better than guessing one value for all (rev-vdW-DF2 was 50% off, and misses). The worst was four times too high, in a perfect layer that left its fragments no free site, and 3 more layers gave no value. The 10 chances that a precursor reacts at a collision were 4.2 decades off, too high in 8, which misses, and is no better than guessing one value for all (rev-vdW-DF2 was 4.0 decades off, too high in 8, and misses). About half of those references are our estimates from the dose that saturates a face, whereas the calculation is for its best site. The 12 chances that H₂ or CH₄ reacts at a collision with a metal were 1.6 decades off, too high in 12, which passes (rev-vdW-DF2 was 1.0 decades off, too high in 10, and passes). The 43 full layers' densities were 27% off, which misses. On metals the outcome was right for 42 of 43 molecules that react on heating, and 18 of 27 that leave whole, which misses. Another 5 of its slowest cases hadn't ended. No rate was checked for a precursor of Mo, Ru or Hf, on a native oxide, or for any precursor on a layer.", "Outside the rates, energies are electronic ones, extrapolated to no smearing, with no zero-point, thermal or entropy terms and no spin–orbit coupling. They hold for this slab and coverage, and the slab's size wasn't varied for this case.", "The layer is one small, perfect patch, and its neighbours' rearranging adds noise to every energy. A molecule beside a gap, a step or an earlier loss may go much sooner. One that has made further bonds to the face or to its neighbours, which this layer leaves out, may go much later.", "These are calculated steps on ideal slabs, and no forecast of whether or where a film grows, even where the methods agree. A rule that we built on such steps called 22 of 50 published cases of selective deposition rightly (44%), where always saying “no selectivity” gets 25.", "The Ta₂O₅ slab isn't in its lowest form. The values here count from the slab as it was prepared, unless they say otherwise."], "doubts": ["This is one patch of 1.3 nm² of one glass, whose sites differ from each other and from other patches'.", "Some of these results are doubtful; see the notes after them."], "binding": {"value": {"quantity": "adsorption energy, which is negative where it binds. With its sign turned it's the barrier to desorption, if none lies in the way of adsorption", "eV": {"r²SCAN+rVV10": -0.09, "HSE06-D3(BJ)": -0.1, "optB88-vdW": -0.12, "rev-vdW-DF2": -0.08, "ωB97M-V": -0.11}, "agreement": "The slab's 5 methods with dispersion agree on the sign, and span 0.04 eV, about a value near zero."}, "held_by": "no bond or hydrogen bond, going by distances", "shortest_distances_Å": {"its H to the face's H": 2.27}, "states": {"the surface alone": {"bonded_neighbours_Å": {"H122": "C116 1.09", "H137": "C132 1.10"}, "bader_charges_e": {"H122": 0.03, "H137": -0.02}, "gap_eV": {"r²SCAN+rVV10": 3.63, "HSE06-D3(BJ)": 4.71}, "band_edges_from_the_vacuum_eV": {"r²SCAN+rVV10": {"highest_filled": -5.9, "lowest_empty": -2.27}, "HSE06-D3(BJ)": {"highest_filled": -6.65, "lowest_empty": -1.94}}, "dipole_e_Å": 0.82}, "the free molecule": {"bonded_neighbours_Å": {"H139": "H140 0.74"}, "bader_charges_e": {"H139": 0.0}, "homo_lumo_gap_eV": {"r²SCAN+rVV10": 10.91, "HSE06-D3(BJ)": 11.49}}, "the bound molecule": {"bonded_neighbours_Å": {"H122": "C116 1.09", "H137": "C132 1.10", "H139": "H140 0.74"}, "bader_charges_e": {"H122": 0.04, "H137": -0.01, "H139": 0.02, "sum over the atoms from the gas": 0.0}, "gap_eV": {"r²SCAN+rVV10": 3.64, "HSE06-D3(BJ)": 4.72}, "dipole_e_Å": 0.8}}, "vibrations": {"method": "r²SCAN+rVV10, harmonic, with imaginary wavenumbers written as negative", "moving_atoms": "H2", "zero_point_energy_less_the_reactants_eV": 0.05, "wavenumbers_per_cm": [4386, 262, 194, 174, 134, 102]}, "positions_Å": "C116 6.03 9.02 17.57; H122 6.17 7.98 17.27; C132 3.07 4.05 16.46; H137 3.42 4.56 17.36; H139 5.44 5.91 17.83; H140 5.90 5.54 18.29"}, "reactions": [{"sort": "the group's replacement by the co-reactant", "equation": "C₂H₅O* + H₂ → EtOH + H*", "reacting_bonds": {"where_the_path's_search_began": "at a Ta atom bonded to five O, for the first molecule that was tried", "bonds_to_form": ["H140–O101", "H139–Ta62"], "bonds_to_break": ["H139–H140"], "bonds_free_to_break_or_stay": ["O101–Ta62", "O101–Ta77"]}, "outcome": "One saddle was found on the path.", "doubts": ["Some of these results are doubtful; see the notes after them."], "values": [{"quantity": "barrier, from the bound molecule to the highest saddle", "eV": {"r²SCAN+rVV10": 1.25, "HSE06-D3(BJ)": 1.22, "optB88-vdW": 1.3, "rev-vdW-DF2": 1.2, "ωB97M-V": 1.42}, "agreement": "The slab's 5 methods with dispersion span 0.22 eV, or 18% of r²SCAN+rVV10's value."}, {"quantity": "energy of the highest saddle, from the reactants apart", "eV": {"r²SCAN+rVV10": 1.16, "HSE06-D3(BJ)": 1.11, "optB88-vdW": 1.19, "rev-vdW-DF2": 1.12, "ωB97M-V": 1.31}, "agreement": "The slab's 5 methods with dispersion agree on the sign, and span 0.20 eV, or 17% of r²SCAN+rVV10's value."}, {"quantity": "reaction energy with all the products on the surface, from the reactants apart", "eV": {"r²SCAN+rVV10": 1.16, "HSE06-D3(BJ)": 1.09, "optB88-vdW": 1.19, "rev-vdW-DF2": 1.13, "ωB97M-V": 1.28}, "agreement": "The slab's 5 methods with dispersion agree on the sign, and span 0.19 eV, or 16% of r²SCAN+rVV10's value."}, {"quantity": "reaction energy with the by-product in the gas, from the reactants apart", "eV": {"r²SCAN+rVV10": 1.94, "HSE06-D3(BJ)": 1.75, "optB88-vdW": 1.99, "rev-vdW-DF2": 1.79, "ωB97M-V": 1.95}, "agreement": "The slab's 5 methods with dispersion agree on the sign, and span 0.24 eV, or 12% of r²SCAN+rVV10's value."}, {"quantity": "desorption energy of the by-product, which includes the surface's relaxation afterwards, with no barrier searched for", "eV": {"r²SCAN+rVV10": 0.78, "HSE06-D3(BJ)": 0.66, "optB88-vdW": 0.81, "rev-vdW-DF2": 0.66, "ωB97M-V": 0.67}, "agreement": "The slab's 5 methods with dispersion agree on the sign, and span 0.15 eV, or 19% of r²SCAN+rVV10's value."}], "states": [{"state": "the path's start", "is": "a minimum", "energy_eV": 0.47, "lengths_Å": {"H140–O101": 4.24, "H139–Ta62": 3.78, "H139–H140": 0.74, "O101–Ta62": 3.99, "O101–Ta77": 1.91}, "other_bonds_since_the_reactants": "O51–Ta62 formed"}, {"state": "the saddle", "is": "a saddle", "energy_eV": 1.16, "lengths_Å": {"H140–O101": 1.14, "H139–Ta62": 1.94, "H139–H140": 1.06, "O101–Ta62": 3.39, "O101–Ta77": 2.15}, "angles_deg": {"H139–H140–O101": 180, "Ta62–O101–H140": 33, "Ta77–O101–H140": 111, "H140–H139–Ta62": 109, "O101–Ta62–H139": 38}, "imaginary_wavenumber_per_cm": 93, "bonded_neighbours_Å": {"Ta62": "O67 1.84, O52 1.86, O71 1.88, O47 1.95, H139 1.94", "Ta77": "O69 1.85, O125 1.89, O68 1.95, O67 2.00, O117 2.10, O101 2.15", "O101": "H140 1.14, C100 1.43, Ta77 2.15", "H139": "Ta62 1.94", "H140": "O101 1.14"}, "bader_charges_e": {"Ta62": 2.9, "Ta77": 3.05, "O101": -1.2, "H139": -0.48, "H140": 0.49}, "gap_eV": {"r²SCAN+rVV10": 3.57, "HSE06-D3(BJ)": 4.51}, "dipole_e_Å": 0.94}, {"state": "the path's end", "is": "a minimum", "energy_eV": 1.16, "lengths_Å": {"H140–O101": 1.09, "H139–Ta62": 1.92, "H139–H140": 1.13, "O101–Ta62": 3.39, "O101–Ta77": 2.18}, "bonded_neighbours_Å": {"Ta62": "O67 1.84, O52 1.86, O71 1.89, O47 1.97, H139 1.92", "Ta77": "O69 1.85, O125 1.89, O68 1.95, O67 2.00, O117 2.09, O101 2.18", "O101": "H140 1.09, C100 1.43, Ta77 2.18", "H139": "Ta62 1.92", "H140": "O101 1.09"}, "bader_charges_e": {"Ta62": 2.9, "Ta77": 3.05, "O101": -1.2, "H139": -0.49, "H140": 0.52}, "gap_eV": {"r²SCAN+rVV10": 3.54, "HSE06-D3(BJ)": 4.47}, "dipole_e_Å": 0.96}, {"state": "the surface after the step", "is": "a minimum", "lengths_Å": {"H139–Ta62": 1.97}, "bonded_neighbours_Å": {"Ta62": "O52 1.84, O67 1.89, O71 1.91, O47 1.92, H139 1.97", "Ta77": "O69 1.86, O125 1.90, O68 1.93, O67 1.96, O117 2.11, H139 2.07", "H139": "Ta62 1.97, Ta77 2.07"}, "bader_charges_e": {"Ta62": 2.89, "Ta77": 2.96, "H139": -0.56}, "gap_eV": {"r²SCAN+rVV10": 3.57, "HSE06-D3(BJ)": 4.63}, "band_edges_from_the_vacuum_eV": {"r²SCAN+rVV10": {"highest_filled": -6.08, "lowest_empty": -2.52}, "HSE06-D3(BJ)": {"highest_filled": -6.84, "lowest_empty": -2.21}}, "dipole_e_Å": 0.69, "other_bonds_since_the_reactants": "Ta77–H139 formed"}, {"state": "the leaving gas", "is": "a molecule of C₂H₆O", "lengths_Å": {"H140–O101": 0.96}, "bonded_neighbours_Å": {"O101": "H140 0.96, C100 1.43", "H140": "O101 0.96"}, "bader_charges_e": {"O101": -1.11, "H140": 0.56}, "homo_lumo_gap_eV": {"r²SCAN+rVV10": 6.35, "HSE06-D3(BJ)": 6.97}}], "positions_Å": {"the saddle": "O47 7.70 9.39 12.49; O52 9.71 11.12 13.63; Ta62 8.36 9.99 14.23; O67 6.95 10.98 14.86; O68 6.84 13.41 16.22; O69 4.40 12.16 15.39; O71 8.63 8.32 15.04; Ta77 5.89 11.71 16.40; C99 9.29 12.32 18.66; C100 8.30 11.18 18.65; O101 7.68 11.03 17.38; H102 8.80 13.27 18.43; H103 10.07 12.16 17.91; H104 9.77 12.40 19.64; H105 8.80 10.23 18.89; H106 7.50 11.32 19.39; O117 5.24 9.73 16.63; O125 5.32 12.27 18.11; H139 9.22 10.49 15.90; H140 8.48 10.75 16.61", "the surface after the step": "O47 7.71 9.41 12.45; O52 9.70 11.12 13.72; Ta62 8.20 10.16 14.15; O67 6.66 11.26 14.16; O68 7.02 13.36 16.02; O69 4.37 12.21 15.48; O71 8.64 8.51 14.98; Ta77 6.08 11.67 15.99; O117 5.51 9.67 16.33; O125 6.16 11.80 17.88; H139 7.92 10.72 16.01"}, "notes_on_the_results": {"doubts": ["Its top has no imaginary vibration among the atoms that were moved, so it's very flat, or needs more of the face to move.", "The path's start lies 0.56 eV above the adsorbed complex. No path up to it was converged, so a higher saddle may lie there."]}}], "rates": {"about": "Rates are by transition-state theory, from each named method's energies on r²SCAN+rVV10's structures, with a value for each temperature. The spread is the range of the methods' logarithms. rev-vdW-DF2 and optB88-vdW are close kin, so their agreement shows little. Gases are ideal, with their translation, rigid rotation, symmetry number and spin. Calculated vibrations are r²SCAN+rVV10's harmonic ones, of the whole molecule and of the surface's light atoms that it engages. A small imaginary one counts as real, and any under 50 cm⁻¹ is raised to that. Every site is taken to cover 0.2 nm², to match the calculated one, to ignore its neighbours and to trap each molecule that strikes it while it's empty. Desorption follows from that by detailed balance. “At once” marks a constant over kT/h, about 10¹³ s⁻¹, where this theory fails and no spread is given. A reaction's rate is how fast an unreacted site is converted for good, if that were its only reaction. A layer's group that leaves as a molecule counts as lost only once it's in the gas. The rate includes the wait for a molecule, so it can't exceed the collisions, and methods that all reach that limit may still differ on the barrier. Tunnelling, other conformers and a weakly bound molecule's free gliding are left out, so the spread isn't the whole error. These are single steps on an ideal face, and not rates of growth. Where a top has no imaginary vibration, its softest one is taken as the reaction's.", "celsius": [150, 250, 350, 450], "gas_pressure_Pa": 10, "log10_collisions_with_a_site_per_second": [5.3, 5.2, 5.2, 5.1], "the_whole_molecule": {"vibrations": "calculated", "entropy_of_adsorption_J_per_mol_K_at_250_C_and_1_bar": -72, "desorption": {"log10_prefactor_per_second_at_250_C": 12.7, "arrhenius_activation_energy_eV_at_250_C": {"optB88-vdW": 0.03, "HSE06-D3(BJ)": 0.01, "ωB97M-V": 0.02}, "log10_rate_constant_per_second": {"r²SCAN+rVV10": [12.8, 12.8, 12.8, 12.7], "rev-vdW-DF2": [12.9, 12.9, 12.8, 12.8], "optB88-vdW": [12.4, 12.5, 12.5, 12.5], "HSE06-D3(BJ)": [12.6, 12.6, 12.6, 12.6], "ωB97M-V": [12.5, 12.5, 12.6, 12.5], "spread": [0.5, 0.4, 0.3, 0.3]}}, "log10_share_of_sites_taken_if_it_did_not_react": {"r²SCAN+rVV10": [-7.5, -7.6, -7.6, -7.6], "rev-vdW-DF2": [-7.6, -7.6, -7.7, -7.6], "optB88-vdW": [-7.1, -7.3, -7.3, -7.4], "HSE06-D3(BJ)": [-7.3, -7.4, -7.5, -7.5], "ωB97M-V": [-7.2, -7.3, -7.4, -7.4], "spread": [0.5, 0.3, 0.4, 0.2]}}, "reactions": [{"equation": "C₂H₅O* + H₂ → EtOH + H*", "vibrations": "calculated", "over_its_transition_state_from_the_bound_molecule": {"log10_prefactor_per_second_at_250_C": 9.3, "arrhenius_activation_energy_eV_at_250_C": {"r²SCAN+rVV10": 1.23, "rev-vdW-DF2": 1.19, "optB88-vdW": 1.29, "HSE06-D3(BJ)": 1.2, "ωB97M-V": 1.41}, "log10_rate_constant_per_second": {"r²SCAN+rVV10": [-5.4, -2.6, -0.7, 0.7], "rev-vdW-DF2": [-4.9, -2.1, -0.3, 1.0], "optB88-vdW": [-6.1, -3.1, -1.1, 0.3], "HSE06-D3(BJ)": [-5.0, -2.2, -0.4, 0.9], "ωB97M-V": [-7.5, -4.2, -2.1, -0.5], "spread": [2.6, 2.1, 1.8, 1.5]}}, "log10_reverse_rate_constant_per_second": {"r²SCAN+rVV10": [12.6, 12.6, 12.5, 12.5], "rev-vdW-DF2": [12.7, 12.6, 12.6, 12.5], "optB88-vdW": [12.7, 12.6, 12.6, 12.5], "HSE06-D3(BJ)": [12.4, 12.4, 12.4, 12.4], "ωB97M-V": [12.3, 12.3, 12.3, 12.3], "spread": [0.4, 0.3, 0.3, 0.2]}, "desorption_of_its_by_product": {"log10_prefactor_per_second_at_250_C": 17.8, "arrhenius_activation_energy_eV_at_250_C": {"r²SCAN+rVV10": 0.74, "rev-vdW-DF2": 0.62, "optB88-vdW": 0.77, "HSE06-D3(BJ)": 0.62, "ωB97M-V": 0.64}, "log10_rate_constant_per_second": {"r²SCAN+rVV10": [9.0, 10.7, 11.8, 12.6], "rev-vdW-DF2": [10.4, 11.8, 12.8, "at once"], "optB88-vdW": [8.7, 10.5, 11.6, 12.4], "HSE06-D3(BJ)": [10.4, 11.9, 12.8, "at once"], "ωB97M-V": [10.2, 11.7, 12.7, "at once"], "spread": [1.7, 1.4, 1.2, null]}}, "log10_chance_that_a_colliding_molecule_reacts_before_it_leaves": {"r²SCAN+rVV10": [-21.8, -17.2, -14.2, -12.3], "rev-vdW-DF2": [-20.0, -15.8, -13.3, -11.8], "optB88-vdW": [-22.4, -17.7, -14.6, -12.6], "HSE06-D3(BJ)": [-19.6, -15.5, -13.2, -11.7], "ωB97M-V": [-21.9, -17.4, -14.8, -13.1], "spread": [2.8, 2.2, 1.6, 1.4]}, "log10_rate_per_site_per_second": {"r²SCAN+rVV10": [-16.6, -12.0, -9.1, -7.2], "rev-vdW-DF2": [-14.7, -10.6, -8.2, -6.7], "optB88-vdW": [-17.2, -12.5, -9.4, -7.4], "HSE06-D3(BJ)": [-14.3, -10.3, -8.0, -6.6], "ωB97M-V": [-16.7, -12.2, -9.6, -8.0], "spread": [2.9, 2.2, 1.6, 1.4]}}]}, "notes_on_the_results": {"doubts": ["The layer is crowded, in that its weakest molecule gains 0.4 eV less than a lone one in r²SCAN+rVV10. Any one molecule's loss can relieve that, so a fast loss may only thin the layer."]}, "run_times": ["r²SCAN+rVV10 relaxation, with the learned potential PET-MAD choosing the steps, 5 runs (131 to 140 atoms): 52 to 292 s each on 16 vCPUs (AMD EPYC).", "r²SCAN+rVV10 single point, with a search for lower electronic states, 8 runs (131 to 140 atoms): 91 to 344 s each on 16 vCPUs (AMD EPYC, Intel Xeon).", "r²SCAN+rVV10 relaxation of a molecule in the DFT code, with the learned potential PET-MAD choosing the steps, 2 runs (2 to 9 atoms): 13 to 27 s each on 8 vCPUs (AMD EPYC).", "r²SCAN+rVV10 single point of a molecule in the DFT code, with a search for lower electronic states, 2 runs (2 to 9 atoms): 18 to 29 s each on 8 vCPUs (AMD EPYC).", "search for the step's paths with the learned potential PET-MAD and D3(BJ) (140 atoms): 4,454 s on 32 vCPUs (AMD EPYC).", "r²SCAN+rVV10 search for saddles and their ends in the DFT code, with the learned potential PET-MAD choosing the steps (140 atoms): 852 s on 16 vCPUs (AMD EPYC).", "anneals by molecular dynamics, and relaxations with a learned potential, and not DFT (131 atoms): 49 s on one shared H100.", "rev-vdW-DF2 single point of a molecule in the DFT code, with a search for lower electronic states, 2 runs (2 to 9 atoms): 10 to 19 s each on 8 vCPUs (AMD EPYC).", "optB88-vdW single point of a molecule in the DFT code, with a search for lower electronic states, 2 runs (2 to 9 atoms): 10 to 19 s each on 8 vCPUs (AMD EPYC).", "HSE06-D3(BJ) single point of a molecule in the DFT code, with a search for lower electronic states, 2 runs (2 to 9 atoms): 9 to 23 s each on 8 vCPUs (AMD EPYC).", "ωB97M-V single point of a molecule in the DFT code, with a search for lower electronic states, 2 runs (2 to 9 atoms): 25 to 67 s each on 8 vCPUs (AMD EPYC).", "rev-vdW-DF2 single point, with a search for lower electronic states (138 atoms): 178 s on 16 vCPUs (Intel Xeon).", "optB88-vdW single point, with a search for lower electronic states (138 atoms): 111 s on 16 vCPUs (AMD EPYC).", "HSE06-D3(BJ) single point, with a search for lower electronic states (138 atoms): 462 s on 16 vCPUs (AMD EPYC).", "ωB97M-V single point, with a search for lower electronic states (138 atoms): 4,737 s on 16 vCPUs (Intel Xeon).", "rev-vdW-DF2 single points on 4 structures in the DFT code, with a search for lower electronic states (140 atoms): 519 s on 16 vCPUs (Intel Xeon).", "optB88-vdW single points on 4 structures in the DFT code, with a search for lower electronic states (140 atoms): 369 s on 16 vCPUs (Intel Xeon).", "HSE06-D3(BJ) single points on 4 structures in the DFT code, with a search for lower electronic states (140 atoms): 5,022 s on 16 vCPUs (Intel Xeon).", "ωB97M-V single points on 4 structures in the DFT code, with a search for lower electronic states (140 atoms): 9,659 s on 16 vCPUs (AMD EPYC).", "r²SCAN+rVV10 force constants by finite differences in the DFT code, 5 runs (131 to 140 atoms): 183 to 2,794 s each on 16 vCPUs (AMD EPYC, Intel Xeon).", "r²SCAN+rVV10 force constants by finite differences in the DFT code, 2 runs (2 to 9 atoms): 25 to 381 s each on 8 vCPUs (AMD EPYC, Intel Xeon)."]}